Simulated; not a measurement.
{"formula": "AuGaSe2", "space_group": "C2", "property": "Bader charges", "method": {"name": "r²SCAN+rVV10, with Bader's analysis of the density", "program": "our DFT code", "known_error": "In our tests on over 100 crystals, our DFT code's and VASP's mean charges of an element differed by 0.01 e in the median, and by about 0.3 e at most, in perchlorates, where our DFT code's match a calculation with all the electrons."}, "notes": ["A Bader charge is not an oxidation state: in a salt it's usually smaller, and in an alloy it also counts how the atoms share the space.", "Our own script averages the atoms' charges, and gives any maximum of the density on a bond between two like atoms of a non-metal or metalloid to those atoms.", "The values leave out spin–orbit coupling.", "The remaining notes are on the crystal's structure and ground state.", "The gap in r²SCAN+rVV10 is typically 20 to 30% too narrow, by our tests."], "caution": "The crystal's structure or ground state is in some doubt; see the notes after the results.", "values": {"mean_charges_e": {"Au": 0.01, "Ga": 1.06, "Se": -0.53}, "mean_basin_volumes_Å3": {"Au": 26.0, "Ga": 14.0, "Se": 30.6}}, "structure": {"cell": {"a": 11.669, "b": 6.459, "c": 6.272, "beta": 121.1}, "sites": [["Au", "4c", 0.1352, 0, 0.215], ["Ga", "4c", 0.1379, 0.3879, 0.0071], ["Se", "4c", 0.094, 0.3368, 0.3508], ["Se", "4c", 0.1515, 0.7601, 0.926]], "relaxed_in": "r²SCAN+rVV10", "starting_structure": "a calculated one from the Alexandria database"}, "ground_state": {"method": "r²SCAN+rVV10", "program": "our DFT code", "energy_above_hull_meV_per_atom": 136, "magnetic_order": "none"}, "notes_on_the_results": {"notes": ["The remaining notes are on the crystal's structure and ground state.", "The crystal's relaxation moved far from the starting structure.", "Another structure of this formula, one from OQMD in space group P4_2/m, lies 55 meV per atom below the crystal."]}, "run_times": {"this_property": ["Our DFT code, r²SCAN+rVV10 single point with Bader charges (8 atoms, 200 k-points): 61 s on 4 vCPUs (Intel Xeon)."]}}